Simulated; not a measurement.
{"formula": "SrSn2Cl6·5H2O", "space_group": "C2/c", "property": "point defect", "of": {"defect": "O vacancy", "site_is_one_of": [["O", "4e", 0, 0.218, 0.25], ["O", "8f", 0.0757, 0.0911, 0.5627], ["O", "8f", 0.1822, 0.0737, 0.3152]]}, "method": {"name": "DD-RSH-CAM supercell at one k-point, with the atoms held where r²SCAN+rVV10 left them after a search in PBEsol, and corrected for its size", "program": "VASP 6.6.1, with our DFT code for the band gap and the permittivities, and pydefect 0.10.1 for the correction", "known_error": "Seven anion vacancies' levels were 0.2 eV from measured ones on average."}, "notes": ["Charges from +2 to 0 were calculated, in a supercell of 96 atoms whose images lie 10.6 Å apart. There, at one mean-value k-point, away from Γ, VASP relaxed ten defect structures with PBEsol, and then, with r²SCAN+rVV10, the best at each charge that the defect held. A relaxation stops, often at its first step in the second functional, once it is predicted to gain under 4 meV more in the first or 8 meV in the second, and that gain is counted. One that runs out of steps may have up to 50 meV left. The size correction (after Kumagai and Oba) uses a static permittivity of 9.8 to 15.2 by axis.", "VASP then ran DD-RSH-CAM on four of the defect's structures and on the perfect cell, with the atoms held. Those are the states that were stable in r²SCAN or might become so, and the hybrid hasn't tested any other charge. The valence-band top is the perfect cell's highest level, moved by r²SCAN's step from its k-point to the true top, and the gap of 6.2 eV is DD-RSH-CAM's by our DFT code. These values leave out spin–orbit coupling, which narrows the ground state's gap by 0.09 eV. DD-RSH-CAM's share of exact exchange falls from 100% at short range to 31% at long range, which is the inverse of the crystal's electronic permittivity, and is half way between at 0.4 Å.", "Only the nearest neighbours are listed, so longer bonds may be left out.", "The remaining notes are on the crystal's structure and ground state.", "The gap in r²SCAN+rVV10 is typically 20 to 30% too narrow, by our tests."], "caution": "Some of these results are doubtful; see the notes after them.", "values": {"host_band_gap_eV": 6.15, "stable_charges": [2, 0], "further_charges_may_be_stable": true, "transition_levels": [{"charges": "+2/0", "above_valence_band_eV": 2.06, "below_conduction_band_eV": 4.09}]}, "structure": {"cell": {"a": 14.737, "b": 11.898, "c": 8.95, "beta": 115.77}, "sites": [["Sr", "4e", 0, 0.0076, 0.25], ["Sn", "8f", 0.1331, 0.3954, 0.9806], ["O", "4e", 0, 0.218, 0.25], ["O", "8f", 0.0757, 0.0911, 0.5627], ["O", "8f", 0.1822, 0.0737, 0.3152], ["H", "8f", 0.0573, 0.2673, 0.2741], ["H", "8f", 0.0567, 0.1702, 0.5439], ["H", "8f", 0.1489, 0.0936, 0.6241], ["H", "8f", 0.1861, 0.117, 0.2259], ["H", "8f", 0.2226, 0.1152, 0.4157], ["Cl", "8f", 0.0576, 0.3668, 0.5935], ["Cl", "8f", 0.1416, 0.1739, 0.9634], ["Cl", "8f", 0.1909, 0.3592, 0.3004]], "relaxed_in": "r²SCAN+rVV10", "starting_structure": "a calculated one from the Materials Project"}, "ground_state": {"method": "r²SCAN+rVV10", "program": "our DFT code", "energy_above_hull_meV_per_atom": 2, "magnetic_order": "none"}, "notes_on_the_results": {"notes": ["As the Fermi level rises through the gap, the defect's charge goes from +2 to 0. (+2/0) lies 2.06 eV above the valence-band top and 4.09 eV below the conduction-band bottom. It takes more than one electron at once (negative U), and there the charge +1 lies 0.72 eV higher. No negative state was found to be stable in the gap.", "Counting from the valence-band top, the study from r²SCAN+rVV10's energies, in HSE06's gap of 4.8 eV, has (+2/0) at 1.13 eV. That puts (+2/0) 3.69 eV below HSE06's conduction-band bottom.", "At a charge of +2, one Cl atom nearby moves 1.2 Å, and then has 3 H at 2.18 to 2.60 Å and 1 Sn at 2.47 Å, while one other Cl atom moves 0.7 Å. At a charge of 0, its 2 nearest H (at first 0.97 Å away) move about 0.55 Å inwards.", "At a charge of +2, DD-RSH-CAM leaves a force of 0.9 eV/Å, net of any in the perfect cell, on an atom, so that state might gain up to some tenths of an eV by relaxing.", "It didn't settle on every site, so a lower one may have been missed. No run was made at a negative charge, since the search stops where PBEsol shows no level of the defect's own for more electrons, so such a state isn't ruled out.", "In the study in r²SCAN, the last hole at a charge of +2 is bound hardly more deeply, if at all, than one that traps itself in the perfect crystal, which gains 1.07 eV with its self-interaction avoided. So it may belong or pass to the host, and that charge may not be stable. In our tests on nine oxides of Zn, Cd or main-group metals, DD-RSH-CAM's gap was always wider than the measured one, by 0.7 eV on average. So this gap may be too wide, and levels may lie nearer one edge or both than is given."]}, "run_times": {"this_property": ["Our DFT code, r²SCAN DFPT permittivity and Born charges with their ground state (48 atoms, 18 k-points, further k-points of its own for the field's response): 50 s on 16 vCPUs (AMD EPYC).", "Our DFT code, RPA@r²SCAN dielectric matrix at one q-point with its ground state (48 atoms, 1 k-point, 2,948 empty bands, 100 eV screening cutoff): 2.5 min on 16 vCPUs (AMD EPYC).", "Our DFT code, DD-RSH-CAM single point (48 atoms, 12 k-points): 2.0 min on 32 vCPUs (AMD EPYC).", "Our DFT code, DD-RSH-CAM's screened stand-in single point with band energies (48 atoms, 12 k-points, bands at 3 k-points): 4.0 min on 32 vCPUs (AMD EPYC).", "Our DFT code, r²SCAN single point, 2 runs (48 atoms): 11 s (18 k-points) and 36 s (75 k-points) on 16 vCPUs.", "Our DFT code, r²SCAN single point with band energies, 3 runs (48 atoms, 18 k-points): from 26 s (bands at 45 k-points) to 37 s (bands at 75 k-points) on 16 vCPUs (AMD EPYC), summing to 93 s.", "Our DFT code, HSE06 single point with band energies (48 atoms, 12 k-points, bands at 4 k-points): 3.1 min on 32 vCPUs (AMD EPYC).", "Our DFT code, r²SCAN single point with band energies (48 atoms, 36 k-points, bands at 4 k-points): 13 s on 16 vCPUs (AMD EPYC).", "Our DFT code, r²SCAN DFPT Γ-point phonons, permittivity and Born charges with their ground state (48 atoms, 18 k-points, further k-points of its own for the field's response): 2.3 min on 16 vCPUs (AMD EPYC).", "pydefect, finite-size charge corrections, 18 runs: 2 to 7 s each on 4 vCPUs, summing to 64 s.", "Its runs, timed or not, include those on the perfect crystal, and the semilocal search for the defect's structures."]}}